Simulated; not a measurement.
{"series": "The intrinsic stacking fault on (1 1 1) in zinc-blende Zn(1−x)Cd(x)Se", "what_changes": "the composition", "about": "These values are gathered from the members' own records, and the series may have further members that aren't given here. A pair of members is compared in the methods that have both. The methods disagree on it if two put it in opposite orders, each by more than any stated margin, and it's otherwise too close to tell if one is within that margin. Signs are counted likewise. A percentage is null where the mean size is within the margin. Agreement between methods doesn't show that they're right.", "quantities": [{"quantity": "the fault's energy, in mJ/m²", "methods_and_checks": ["r²SCAN relaxed a member in the DFT code, with plane waves and PAW, and any other functional is a single point on that structure, scaled to its own volume but for HSE06 and TASK. The changes from the pure host missed their check against six measured alloys, of Cu, Ag, Ni and Ge. All fell, as measured, but five fell too far, and the median error was 91% (19 mJ/m²). In Cu that can take the energy below zero, where the measured ones stay positive. The one semiconductor was GeSi, whose measured change is within its own error. Real alloys needn't be random."], "members": [{"member": "x = 0", "r2SCAN": 18.5, "HSE06": 13.1, "PBEsol": 18.9}, {"member": "x = 0.25", "note": "Its 3 quasirandom cells span 1.2 mJ/m².", "r2SCAN": 11.4, "HSE06": 8.3, "PBEsol": 13.3}, {"member": "x = 0.5", "note": "Its 3 quasirandom cells span 1.7 mJ/m².", "r2SCAN": 5.5, "HSE06": 3.8, "PBEsol": 8.3}], "agreement": {"margin": 3.0, "all methods": {"on_each_member's_sign": {"agree": 3, "disagree": 0}, "on_each_pair's_order": {"agree": 3, "disagree": 0}}, "HSE06 against r2SCAN": {"on_each_member's_sign": {"agree": 3, "disagree": 0}, "on_each_pair's_order": {"agree": 3, "disagree": 0}, "mean_difference": -3.4, "mean_absolute_difference_as_percent_of_the_mean_size": 28.8, "mean_absolute_difference_in_changes_between_members_as_percent_of_their_mean_size": 28.5}, "PBEsol against r2SCAN": {"on_each_member's_sign": {"agree": 3, "disagree": 0}, "on_each_pair's_order": {"agree": 3, "disagree": 0}, "mean_difference": 1.7, "mean_absolute_difference_as_percent_of_the_mean_size": 14.4, "mean_absolute_difference_in_changes_between_members_as_percent_of_their_mean_size": 18.5}}}]}